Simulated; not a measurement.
{"formula": "ScMgAu6", "space_group": "C2/m", "property": "orbital make-up of the electronic states", "method": {"name": "r²SCAN, with Löwdin's projections of the states", "program": "our DFT code", "known_error": "In our tests on 61 crystals, our DFT code and VASP agreed within 0.05 eV on a centre and 1 point on a share nine times in ten, but another choice of orbitals often changes a share by 10 to 60% of itself, and typically moves a centre by 0.1 eV, or by 0.3 for an early metal's d and 0.7 for a metal's p."}, "notes": ["Our DFT code projects the states on free atoms' orbitals, made orthogonal by Löwdin's method, and our own script averages over energy, so counts and shares are approximate.", "A shell's centre is the mean energy of the middle 80% of its filled states, over all its element's atoms, and its marks are the means around their 10% and 90% points. Its count includes its share of the bonds, so a formally empty shell has one too.", "Energies are from the Fermi level, and states are counted down to −12 eV, or −17 for Sc 3d. A shell may have gaps between its marks, so its centre is a mean and needn't be a level. Weight in a distant band can pull a mark far out, and the centre too.", "Densities of states are of both spins, and are converged to about 5%, except beside narrow peaks and in dips. Those at the Fermi level are averaged over about 0.1 eV, so beside a steep edge they take in its tail.", "The d shell of Sc is wide enough to take in part of the neighbours' states, so its weight in the filled states and at the Fermi level can be too high.", "These states are calculated without spin–orbit coupling, which would split Au 5d."], "caution": "Some of these results are doubtful; see the notes after them.", "values": {"filled_shells": {"Sc 3d": {"electrons_per_atom": 1.9, "centre_eV": -2.91, "lower_mark_eV": -6.5, "upper_mark_eV": -0.2}, "Au 5d": {"electrons_per_atom": 9.7, "centre_eV": -4.78, "lower_mark_eV": -6.5, "upper_mark_eV": -3.0}}, "states_at_the_fermi_level_per_eV_per_atom": 0.38, "mean_states_per_eV_per_atom_in_ranges_from_the_fermi_level": {"−1.5 to 0 eV": 0.31, "−0.3 to 0 eV": 0.38, "0 to 0.3 eV": 0.36, "0 to 1.5 eV": 0.35}, "shares_at_the_fermi_level_percent": {"Sc 3d": 30, "Au 5d": 16, "the rest": 54}, "states_at_the_fermi_level_per_eV_per_atom_of_its_element": {"Sc 3d": 0.89, "Au 5d": 0.082}}, "structure": {"cell": {"a": 9.19, "b": 4.138, "c": 8.312, "beta": 116.81}, "sites": [["Sc", "2a", 0, 0, 0], ["Mg", "2c", 0, 0, 0.5], ["Au", "4i", 0.2487, 0, 0.3752], ["Au", "4i", 0.2515, 0, 0.8754], ["Au", "4i", 0.4999, 0, 0.748]], "relaxed_in": "r²SCAN", "starting_structure": "a calculated one from the Alexandria database"}, "ground_state": {"method": "r²SCAN", "program": "our DFT code", "energy_above_hull_meV_per_atom": 25, "magnetic_order": "none"}, "notes_on_the_results": {"notes": ["Within 1.5 eV of the Fermi level the density of states, per eV and atom and averaged over about 0.1 eV, is highest (0.45) at +1.35 eV. Within 1.5 eV of the Fermi level it is lowest (0.24) at −1.35 eV.", "The rest of the states lies in shells that aren't named, such as most elements' outer s, or in no orbital, as between the atoms. At the Fermi level it is so large that the named shells are a poor description. Most metals' empty p shells aren't projected on, so their neighbours' counts and shares take in part of that weight."]}, "run_times": {"this_property": ["Our DFT code, r²SCAN single point with density of states (8 atoms, 10×10×10 k-mesh, 18×18×18 k-mesh for the density of states): 82 s on 16 vCPUs (AMD EPYC)."]}}